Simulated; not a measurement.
{"formula": "AgInW2O8", "space_group": "P2/c", "property": "Seebeck coefficient against doping and temperature", "of": {"carriers": "holes"}, "method": {"name": "Boltzmann equation at a constant relaxation time, on HSE06's bands with spin–orbit coupling, as our own script fitted them to its levels and r²SCAN's", "program": "The DFT code and BoltzTraP2 26.3.1", "known_error": "In our only tests with gaps over 1 eV in r²SCAN, on three oxides and TiCoSb, whose gaps reach 2.2 eV, it fell short of all 14 measured coefficients, typically by a third. Our checks add no k-points between the lines that a note describes, so a value can occasionally be off by several times what they show, above all where many bands cross near an edge, as in a supercell."}, "notes": ["Each mass is that of one parabolic band with as many holes and the same conductivity or Seebeck coefficient.", "The values without an axis are for grains of all orientations side by side. In so low a symmetry the axes are the conductivity's principal ones, which are found anew at each doping and temperature.", "While one sign of carrier conducts, the coefficient depends on how the relaxation time changes with energy, and not on its length. The second set of values has scattering in proportion to the density of states, which in doped crystals missed measurements by more, nearly always falling short, and sometimes had the wrong sign.", "Doping only moves the Fermi level in the static crystal's bands, which is crude at 10²¹ per cm³. Phonon drag and polarons are left out, and whether the crystal can be so doped or so heated isn't calculated.", "The remaining notes are on the crystal's structure and ground state.", "r²SCAN puts Cu's and Ag's filled d levels too high, so such a compound's gap is typically 0.8 to 1.5 eV too narrow, and can close."], "caution": "Some of these results are doubtful; see the notes after them.", "values": {"net_doping_per_cm3": [1e+18, 1e+19, 1e+20, 1e+21], "seebeck_coefficient_microvolt_per_K": {"300 K": [760, 561, 364, 175], "600 K": [824, 626, 427, 229], "900 K": [852, 654, 456, 257]}, "seebeck_coefficient_with_scattering_by_density_of_states_microvolt_per_K": {"300 K": [691, 492, 296, 119], "600 K": [795, 596, 399, 207], "900 K": [843, 645, 447, 251]}, "seebeck_coefficient_by_axis_microvolt_per_K": {"best conducting": {"300 K": [766, 568, 371, 180], "600 K": [826, 628, 429, 231], "900 K": [854, 655, 457, 258]}, "second": {"300 K": [757, 559, 362, 176], "600 K": [826, 627, 429, 231], "900 K": [853, 654, 456, 256]}, "third": {"300 K": [743, 545, 348, 161], "600 K": [814, 616, 418, 221], "900 K": [849, 650, 452, 254]}}, "conductivity_over_relaxation_time_1e18_per_ohm_m_s": {"300 K": [0.0029, 0.029, 0.28, 2.4], "600 K": [0.0017, 0.017, 0.17, 1.6], "900 K": [0.0013, 0.013, 0.13, 1.2]}, "conductivity_over_relaxation_time_by_axis_1e18_per_ohm_m_s": {"best conducting": {"300 K": [0.0047, 0.047, 0.46, 4.1], "600 K": [0.0029, 0.029, 0.28, 2.7], "900 K": [0.0021, 0.021, 0.21, 2.0]}, "second": {"300 K": [0.0023, 0.023, 0.23, 1.9], "600 K": [0.0014, 0.014, 0.14, 1.3], "900 K": [0.001, 0.01, 0.1, 0.96]}, "third": {"300 K": [0.0017, 0.017, 0.16, 1.3], "600 K": [0.0009, 0.009, 0.089, 0.81], "900 K": [0.00064, 0.0064, 0.064, 0.6]}}, "fermi_level_below_the_valence_band_top_eV": {"300 K": [-0.17, -0.11, -0.05, 0.01], "600 K": [-0.41, -0.29, -0.17, -0.04], "900 K": [-0.65, -0.47, -0.29, -0.11]}, "conductivity_mass_in_electron_masses": {"300 K": [9.7, 9.7, 9.9, 12], "600 K": [16, 16, 17, 18], "900 K": [22, 22, 22, 24]}, "seebeck_mass_in_electron_masses": {"300 K": [7.9, 7.9, 7.9, 7.7], "600 K": [6.5, 6.5, 6.4, 6.2], "900 K": [5.4, 5.4, 5.4, 5.2]}, "highest_power_factor_over_relaxation_time_1e10_W_per_m_K2_s": {"300 K": 7.5, "600 K": 8.3, "900 K": 7.9}, "doping_at_that_power_factor_per_cm3": {"300 K": 9e+20, "600 K": 1e+21, "900 K": 1e+21}, "seebeck_coefficient_at_that_power_factor_microvolt_per_K": {"300 K": 181, "600 K": 229, "900 K": 257}, "gap_of_these_bands_eV": 3.46}, "structure": {"cell": {"a": 10.271, "b": 5.84, "c": 5.039, "beta": 90.84}, "sites": [["Ag", "2e", 0, 0.186, 0.25], ["In", "2f", 0.5, 0.1858, 0.25], ["W", "4g", 0.2597, 0.3223, 0.7549], ["O", "4g", 0.1476, 0.1319, 0.6197], ["O", "4g", 0.1714, 0.4051, 0.0622], ["O", "4g", 0.369, 0.3961, 0.4514], ["O", "4g", 0.3847, 0.1234, 0.8963]], "relaxed_in": "r²SCAN", "starting_structure": "a calculated one from the Materials Project"}, "ground_state": {"method": "r²SCAN", "program": "dft", "energy_above_hull_meV_per_atom": 0, "magnetic_order": "none"}, "notes_on_the_results": {"notes": ["The holes are so heavy that they may hop rather than move in bands, which the calculation assumes.", "The bands are r²SCAN's, corrected by a fit to HSE06's own levels at 38 k-points. Near the edges the fit misses a point that is left out of it by about 3 meV, on average.", "The bands have a gap of 3.46 eV.", "Within 0.3 eV of their top, the valence bands have maxima at a point near k = (0.25, 0, 0.46) (2 valleys) and at the zone-boundary point k = (0.5, 0.5, −0.5) (one valley, shared by 2 bands, 0.17 eV lower). Here k is in the reciprocal axes of the conventional cell. Valleys with a barrier of under 15 meV between them count as one. Where two bands cross, the interpolation can make the crossing look like a valley.", "The sums count the calculated bands' states within 1.2 eV of the band edges, with BoltzTraP2's limit on the Fermi function's argument (fd._FD_XMAX) set to 60. For the second set, our script finds the mean squared velocity at each energy in bins of 0.005 meV, on up to eight randomly shifted k-meshes.", "BoltzTraP2 interpolated the bands from 2,076 k-points that symmetry leaves distinct, and misses further points near the edges by about 1 meV. The crystal's lattice planes lie up to 10.3 Å apart, so each k-point near a band edge was put on a line of 16 across the zone, at right angles to those planes. As a check, the sums were repeated with lines of half as many, and with a Fourier series that is smoother from one line to the next, each time with other random shifts. That changes the given tables of Seebeck coefficients and conductivities by 3% or less, with a coefficient's size taken as at least 86 μV/K and at most 500.", "The highest power factor is sought among the dopings of 10¹⁷ to 10²¹ per cm³ that give the coefficient the carriers' own sign, and leave the Fermi level within 0.5 eV of the gap. At 600 and 900 K it is still rising at one of those limits."]}, "run_times": {"this_property": ["r²SCAN+SOC single point with band energies, 6 runs (24 atoms, 36 k-points): from 17 s (bands at 8 k-points) to 51 s (bands at 60 k-points) on 16 vCPUs (AMD EPYC), summing to 3.9 min.", "Gaussian-process model of a hybrid's correction to the bands, 3 runs: 2 s each on 4 vCPUs (Intel Xeon), summing to 6 s.", "HSE06+SOC single point with band energies, 5 runs (24 atoms, 18 k-points, bands at 6 k-points, light settings): 43 to 82 s each on 32 vCPUs (AMD EPYC), summing to 5.1 min.", "r²SCAN+SOC single point with band energies, 27 runs (24 atoms, 36 k-points): from 36 s to 4.5 min (both of those: bands at 69 k-points) on 16 vCPUs (Intel Xeon), summing to 52 min.", "BoltzTraP2, band interpolation and Boltzmann transport, 3 runs (24 atoms, 16 bands): from 19 s (1,044 irreducible k-points) to 43 s (2,076 irreducible k-points) on 4 vCPUs (Intel Xeon), summing to 93 s.", "BoltzTraP2, band interpolation and search for valleys (24 atoms, 16 bands, 216 irreducible k-points): 3 s on 4 vCPUs (Intel Xeon).", "Together these used 18 vCPU-hours."]}}